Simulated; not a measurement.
{"series": "The Σ11 (110) twist boundary in bcc crystals", "what_changes": "the crystal", "about": "These values are gathered from the members' own records, and the series may have further members that aren't given here. A pair of members is compared in the methods that have both. The methods disagree on it if two put it in opposite orders, each by more than any stated margin, and it's otherwise too close to tell if one is within that margin. Signs are counted likewise. A percentage is null where the mean size is within the margin. Agreement between methods doesn't show that they're right.", "quantities": [{"quantity": "the boundary's energy, in J/m²", "methods_and_checks": ["DFT at 0 K in the DFT code, on the lowest form that a search with potentials found, but for any that was set aside. r²SCAN relaxed it, and PBEsol and RPBE are single points, scaled to their own bulk volumes. The parted faces keep the boundary's repeat, with no larger reconstruction, and may keep part of the boundary. This sort missed its lab check, of clean boundaries in metals. The median of three of our higher-energy boundaries stood for a polycrystal. The energies were measured hot, and ours are at 0 K. Works of separation are unchecked."], "members": [{"member": "Mo", "r²SCAN": 1.109, "PBEsol": 1.064, "RPBE": 0.985}, {"member": "Ta", "note": "With all its atoms free, the cleaved cell's thin grains or its second boundary changed, and r²SCAN's work of separation was 4.43 J/m². So the half of it around that boundary was held, which can leave the work a few per cent high.", "r²SCAN": 0.707, "PBEsol": 0.692, "RPBE": 0.655}, {"member": "W", "r²SCAN": 1.447, "PBEsol": 1.359, "RPBE": 1.272}], "agreement": {"margin": 0.02, "all methods": {"on_each_member's_sign": {"agree": 3, "disagree": 0}, "on_each_pair's_order": {"agree": 3, "disagree": 0}}, "PBEsol against r²SCAN": {"on_each_member's_sign": {"agree": 3, "disagree": 0}, "on_each_pair's_order": {"agree": 3, "disagree": 0}, "mean_difference": -0.0493, "mean_absolute_difference_as_percent_of_the_mean_size": 4.5, "mean_absolute_difference_in_changes_between_members_as_percent_of_their_mean_size": 9.9}, "RPBE against r²SCAN": {"on_each_member's_sign": {"agree": 3, "disagree": 0}, "on_each_pair's_order": {"agree": 3, "disagree": 0}, "mean_difference": -0.117, "mean_absolute_difference_as_percent_of_the_mean_size": 10.8, "mean_absolute_difference_in_changes_between_members_as_percent_of_their_mean_size": 16.6}}}, {"quantity": "the work of separation, in J/m²", "methods_and_checks": ["DFT at 0 K in the DFT code, on the lowest form that a search with potentials found, but for any that was set aside. r²SCAN relaxed it, and PBEsol and RPBE are single points, scaled to their own bulk volumes. The parted faces keep the boundary's repeat, with no larger reconstruction, and may keep part of the boundary. This sort missed its lab check, of clean boundaries in metals. The median of three of our higher-energy boundaries stood for a polycrystal. The energies were measured hot, and ours are at 0 K. Works of separation are unchecked."], "members": [{"member": "Mo", "r²SCAN": 4.97, "PBEsol": 5.21, "RPBE": 4.31}, {"member": "Ta", "note": "With all its atoms free, the cleaved cell's thin grains or its second boundary changed, and r²SCAN's work of separation was 4.43 J/m². So the half of it around that boundary was held, which can leave the work a few per cent high.", "r²SCAN": 4.43, "PBEsol": 4.51, "RPBE": 3.81}, {"member": "W", "r²SCAN": 5.6, "PBEsol": 5.77, "RPBE": 4.9}], "agreement": {"margin": 0.04, "all methods": {"on_each_member's_sign": {"agree": 3, "disagree": 0}, "on_each_pair's_order": {"agree": 3, "disagree": 0}}, "PBEsol against r²SCAN": {"on_each_member's_sign": {"agree": 3, "disagree": 0}, "on_each_pair's_order": {"agree": 3, "disagree": 0}, "mean_difference": 0.163, "mean_absolute_difference_as_percent_of_the_mean_size": 3.3, "mean_absolute_difference_in_changes_between_members_as_percent_of_their_mean_size": 13.7}, "RPBE against r²SCAN": {"on_each_member's_sign": {"agree": 3, "disagree": 0}, "on_each_pair's_order": {"agree": 3, "disagree": 0}, "mean_difference": -0.66, "mean_absolute_difference_as_percent_of_the_mean_size": 13.2, "mean_absolute_difference_in_changes_between_members_as_percent_of_their_mean_size": 6.8}}}, {"quantity": "the excess volume, in Å³/Å²", "methods_and_checks": ["DFT at 0 K in the DFT code, on the lowest form that a search with potentials found, but for any that was set aside. r²SCAN relaxed it, and PBEsol and RPBE are single points, scaled to their own bulk volumes. The parted faces keep the boundary's repeat, with no larger reconstruction, and may keep part of the boundary. This sort missed its lab check, of clean boundaries in metals. The median of three of our higher-energy boundaries stood for a polycrystal. The energies were measured hot, and ours are at 0 K. Works of separation are unchecked."], "members": [{"member": "Mo", "r²SCAN": 0.11}, {"member": "Ta", "note": "With all its atoms free, the cleaved cell's thin grains or its second boundary changed, and r²SCAN's work of separation was 4.43 J/m². So the half of it around that boundary was held, which can leave the work a few per cent high.", "r²SCAN": 0.09}, {"member": "W", "r²SCAN": 0.13}]}]}